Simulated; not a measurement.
{"formula": "Np2Rh3Ir3", "space_group": "Pmmm", "property": "Mössbauer parameters", "of": {"nucleus": "193Ir"}, "method": {"name": "r²SCAN", "program": "dft", "known_error": "These runs use the DFT code's usual PAW data, as the ground state did."}, "notes": ["The hyperfine field rests on the calculated magnetic order, leaves out its orbital and dipolar parts, which can be as large, and isn't given as a value. It has hardly been tested at this nucleus, and may be several times off.", "Spin–orbit coupling is left out, which can move the gradients at and beside Np and Ir. In our tests it moved some heavy elements' by next to nothing, and Bi's in Bi₂Se₃ by over half.", "The gradients are those of the magnetic state, whose order, uneven filling of the orbitals or slight distortion can give a site a gradient or an asymmetry that the structure's symmetry forbids.", "The remaining notes are on the crystal's structure and ground state.", "A partly filled 5f shell has several states in r²SCAN, and a calculation can end in one that is up to 0.1 eV per atom above the lowest, with another gap and another ranking of the magnetic orders. In our tests, r²SCAN's volumes for metals with moments on uranium, plutonium or americium ran from 6% too small to 15% too large.", "The ground state's moments on neptunium are the spins alone, without the orbital moments that spin–orbit coupling brings. The real moments on neptunium, and their order, may be quite different, and in many such metals they vanish.", "DFT can miss strong correlation in the 5f bands of neptunium, so the real states at the Fermi level may be quite different.", "r²SCAN can give a metal moments that are too large, or that the real one lacks, and can choose the wrong order."], "caution": "Some of these results are doubtful; see the notes after them.", "values": {"sites": {"Ir1": {"isomer_shift_mm_per_s": 1.03, "quadrupole_splitting_mm_per_s": -2.21, "Vzz_1e21_V_per_m2": -14.3, "asymmetry": 0.06, "Vzz_axis": "along b", "contact_hyperfine_field_T": null}, "Ir2": {"isomer_shift_mm_per_s": 0.83, "quadrupole_splitting_mm_per_s": -1.85, "Vzz_1e21_V_per_m2": -11.1, "asymmetry": 0.7, "Vzz_axis": "along b", "contact_hyperfine_field_T": null}, "Ir3": {"isomer_shift_mm_per_s": 0.83, "quadrupole_splitting_mm_per_s": -1.95, "Vzz_1e21_V_per_m2": -12.3, "asymmetry": 0.38, "Vzz_axis": "along a", "contact_hyperfine_field_T": null}}, "mean_isomer_shift_mm_per_s": 0.9}, "structure": {"cell": {"a": 4.041, "b": 4.027, "c": 8.052}, "sites": [["Np", "2q", 0, 0, 0.2485], ["Rh", "1e", 0, 0.5, 0], ["Rh", "2t", 0.5, 0.5, 0.2509], ["Ir", "1b", 0.5, 0, 0], ["Ir", "1d", 0.5, 0, 0.5], ["Ir", "1g", 0, 0.5, 0.5]], "relaxed_in": "r²SCAN", "starting_structure": "a calculated one from the Alexandria database"}, "ground_state": {"method": "r²SCAN", "program": "dft", "energy_above_hull_meV_per_atom": 10, "magnetic_order": "antiferromagnetic"}, "notes_on_the_results": {"notes": ["The parameters are for atoms at rest. Velocities are for the γ ray of 73 keV. The splitting has the sign of eQVzz, for the ground level's tabulated quadrupole moment Q of +751 mb (Stone, IAEA, INDC(NDS)-0833, 2021). A site's number counts its element's sites in the structure's order.", "At Ir1, a coarser mesh of k-points changes the quadrupole splitting by 0.17 mm/s.", "At Ir1 the calculation gives a contact hyperfine field of zero.", "At Ir2, a coarser mesh of k-points changes the quadrupole splitting by 0.15 mm/s.", "At Ir2 the calculation gives a contact hyperfine field of zero.", "At Ir3, a coarser mesh of k-points changes the quadrupole splitting by 0.15 mm/s.", "At Ir3 the calculation gives a contact hyperfine field of zero.", "By Löwdin's projections in the DFT code, Ir1's d orbitals hold 7.88 electrons, and dxy + dx²−y² − (dxz + dyz)/2 − dz² is +0.04, with z along the axis of Vzz; Ir2's d orbitals hold 7.86 electrons, and dxy + dx²−y² − (dxz + dyz)/2 − dz² is +0.05, with z along the axis of Vzz; Ir3's d orbitals hold 7.85 electrons, and dxy + dx²−y² − (dxz + dyz)/2 − dz² is +0.05, with z along the axis of Vzz. These counts move charge from anions to cations, so they compare only between sites with like neighbours, and to about 0.03 electron. A positive imbalance makes Vzz more positive, but uneven p orbitals, which aren't counted, often outweigh it.", "The isomer shift is against Ir metal, from the density at the nucleus by a straight line that is fitted to the measured shifts of 7 sites. So few sites make the known error itself unsure, and five of them are complex ions, which we calculated in salts of our own choice."]}, "run_times": {"this_property": ["r²SCAN single point with electric field gradients (8 atoms, 2,800 k-points, spin-polarised): 3.3 min on 16 vCPUs (Intel Xeon).", "r²SCAN single point with electric field gradients on a coarser k-mesh as a check (8 atoms, 1,452 k-points, spin-polarised): 1.7 min on 16 vCPUs (Intel Xeon).", "r²SCAN single point (8 atoms, 648 k-points, spin-polarised): 2.8 min on 16 vCPUs (Intel Xeon).", "Together these used 2.1 vCPU-hours."]}}